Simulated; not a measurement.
{"material": "amorphous Hf₅₉Al₄₁ oxynitride with 24% N", "family": "amorphous high-κ oxides", "design": {"base": "Al", "second": "Hf", "second_percent": 59, "third": null, "third_percent": 0, "fourth": null, "fourth_percent": 0, "nitrogen": 24}, "nominal_atomic_percent": {"Al": 15.75, "Hf": 22.67, "N": 14.78, "O": 46.8}, "method": "One cell of this glass, which learned potentials quenched from the melt and DFT then relaxed. One cell's values scatter about the glass's. Springs kept the hot anions from pairing. So fast a quench leaves more disorder than a real glass has, and the composition may really crystallise or unmix. VASP then calculated the cells in r²SCAN+rVV10 at one k-point, without spin. A cell counts as relaxed if no force is over 0.15 eV/Å. A learned potential proposes how the ions follow a strain or a field, and directions in which it slides are pinned. That can leave one cell's modulus a fifth too high. The moduli are Voigt's averages, an upper bound. Neighbours are counted within 1.32 times the cation's usual distance to its three nearest anions, and their means are over the cations. The mean bond length averages each kind of bond's median. The formation energy is from the elements' crystals and molecules, whose runs had their own cutoff and k-meshes, with no correction. The electrons' responses are plain r²SCAN's. The spectrum is of independent electrons on a finer mesh, with the empty bands raised by HSE06's shift. Tauc's line is fitted where α is 30,000 to 200,000 per cm, and no gap is given where it ends well below the cells' lowest transitions. The index is at 633 nm, from ε∞ in a finite field, with that spectrum's dispersion.", "check_against_measurements": {"summary": "Against measurements on dense films and bulk glasses of oxides and oxynitrides, this method's mean error, and its root-mean-square error in a change, were: density 1% low and 5% (45 cases); Young's modulus 18% low and 21% (29 cases); index 1% high and 3% (34 cases); dielectric constant κ 3% low and 37% (76 cases); Tauc gap 13% low and 23% (31 cases, and 1 with no value). Over amorphous materials of all sorts, they were 1% high and 2% for 50 bond lengths, and 1% high and 13% for 53 coordination numbers. No formation energy or thermal conductivity was compared.", "properties": {"density": {"bar": "met", "least_change_taken_as_resolved": "12%"}, "Young's modulus": {"bar": "missed, with an error in a change of 21% (23% among films), against a bar of 11% and 64% for predicting no change", "least_change_taken_as_resolved": "26%"}, "refractive index": {"bar": "missed, with an error in a change of 4.1% among films, against a bar of 3.5% and 19% for predicting no change", "least_change_taken_as_resolved": "7%"}, "dielectric constant κ": {"bar": "missed, with an error in a change of 37% (45% among films), against a bar of 15% and 90% for predicting no change", "least_change_taken_as_resolved": "57%"}, "Tauc gap": {"bar": "missed, with an error in a change of 23%, against a bar of 9% and 39% for predicting no change", "least_change_taken_as_resolved": "26%"}, "mean bond length": {"bar": "missed, with an error in a change of 2.7% among films, against a bar of 2% and 22% for predicting no change", "least_change_taken_as_resolved": "4%"}, "mean coordination number": {"bar": "missed, with an error in a change of 13% (15% among films), against a bar of 10% and 69% for predicting no change", "least_change_taken_as_resolved": "17%"}}}, "atoms_in_the_cell": {"Al": 15, "Hf": 23, "N": 15, "O": 46}, "density_g_per_cm3": 7.398, "youngs_modulus_gpa": 159.419, "mean_coordination": 5.289, "mean_bond_length_angstrom": 2.034, "formation_energy_ev_per_atom": -3.007, "static_dielectric_constant": 16.293, "refractive_index": 2.096, "tauc_gap_ev": 3.902, "bulk_modulus_gpa": 136.297, "shear_modulus_gpa": 61.077, "electronic_dielectric_constant": 4.223, "hse06_gap_between_levels_at_gamma_ev": 3.978, "failures": [], "structure_from_the_learned_potential": {"cubic_cell_side_angstrom": 10.697, "positions_angstrom": {"Al": [[7.99, 7.509, 7.83], [5.757, 6.866, 5.891], [7.157, 0.348, 10.47], [3.106, 1.031, 4.386], [4.398, 5.494, 0.18], [1.997, 1.358, 7.201], [8.273, 2.295, 9.321], [1.139, 10.655, 2.041], [5.476, 8.693, 9.37], [0.928, 9.38, 4.854], [9.99, 2.42, 2.895], [5.253, 7.104, 2.741], [8.71, 0.144, 2.288], [1.748, 3.66, 4.696], [7.312, 4.789, 3.762]], "Hf": [[2.204, 6.75, 9.115], [10.667, 4.746, 0.709], [7.492, 10.195, 7.051], [0.962, 1.809, 10.042], [9.556, 2.342, 5.746], [4.391, 4.45, 3.705], [10.126, 7.697, 2.604], [7.409, 6.341, 0.394], [9.778, 4.673, 8.518], [5.94, 4.336, 8.362], [6.207, 3.299, 1.386], [2.154, 9.644, 10.209], [3.107, 2.548, 1.548], [9.842, 9.051, 10.318], [2.2, 7.47, 1.97], [4.996, 10.339, 1.908], [7.481, 8.427, 4.289], [3.032, 4.139, 7.362], [3.688, 9.405, 7.152], [2.427, 6.736, 5.283], [9.741, 5.559, 5.451], [6.711, 1.361, 4.258], [0.181, 9.699, 7.639]], "N": [[4.315, 4.241, 1.54], [1.204, 7.885, 3.875], [3.673, 8.392, 9.047], [6.122, 6.225, 4.148], [2.962, 2.748, 3.565], [6.109, 3.279, 3.562], [0.185, 10.683, 9.669], [0.547, 6.219, 1.817], [0.826, 8.21, 9.227], [0.712, 9.013, 1.283], [3.414, 4.863, 5.403], [8.603, 4.099, 4.849], [8.929, 9.064, 8.292], [7.199, 8.039, 6.278], [2.24, 0.754, 0.746]], "O": [[10.36, 0.943, 1.996], [0.783, 5.164, 9.436], [1.81, 8.796, 6.355], [2.334, 10.571, 8.292], [3.954, 5.136, 9.087], [9.539, 3.648, 1.851], [1.426, 3.325, 0.743], [8.718, 1.497, 3.763], [4.201, 7.771, 5.93], [6.099, 5.758, 7.147], [0.301, 2.638, 4.282], [10.104, 9.547, 5.736], [7.323, 2.126, 0.106], [2.142, 2.519, 8.613], [0.905, 5.262, 4.759], [8.949, 9.367, 3.207], [2.87, 6.433, 0.335], [7.79, 1.445, 6.195], [9.918, 2.831, 9.631], [3.604, 6.572, 3.233], [8.96, 5.376, 10.258], [8.532, 10.351, 0.567], [5.447, 6.824, 0.992], [7.637, 0.743, 8.79], [2.064, 6.072, 7.22], [7.857, 3.642, 8.301], [8.775, 7.675, 0.971], [3.469, 9.075, 1.416], [6.83, 7.441, 9.306], [8.946, 6.873, 4.082], [6.827, 10.198, 5.057], [3.212, 0.5, 6.075], [4.907, 1.63, 1.17], [10.351, 3.89, 6.793], [1.702, 10.692, 3.797], [9.154, 6.23, 7.372], [2.076, 2.798, 6.18], [6.928, 0.514, 2.386], [5.659, 9.752, 7.853], [7.349, 5.046, 1.973], [5.91, 8.715, 2.926], [4.748, 3.136, 7.449], [5.822, 9.916, 10.654], [4.664, 0.53, 3.717], [0.219, 1.031, 6.947], [6.132, 4.685, 10.394]]}}, "structure_relaxed_by_dft": {"cubic_cell_side_angstrom": 10.699, "positions_angstrom": {"Al": [[8.004, 7.512, 7.835], [5.761, 6.872, 5.902], [7.171, 0.346, 10.473], [3.104, 1.038, 4.388], [4.406, 5.5, 0.174], [1.998, 1.35, 7.204], [8.285, 2.283, 9.313], [1.142, 10.671, 2.045], [5.479, 8.697, 9.377], [0.927, 9.382, 4.86], [9.989, 2.421, 2.893], [5.247, 7.125, 2.736], [8.704, 0.15, 2.294], [1.751, 3.659, 4.698], [7.324, 4.8, 3.755]], "Hf": [[2.201, 6.72, 9.116], [10.656, 4.75, 0.695], [7.489, 10.196, 7.048], [0.965, 1.809, 10.044], [9.561, 2.338, 5.737], [4.403, 4.476, 3.703], [10.127, 7.702, 2.63], [7.408, 6.346, 0.393], [9.769, 4.666, 8.507], [5.938, 4.316, 8.362], [6.222, 3.297, 1.386], [2.18, 9.636, 10.208], [3.108, 2.57, 1.54], [9.847, 9.039, 10.34], [2.195, 7.472, 1.972], [4.993, 10.35, 1.9], [7.469, 8.43, 4.292], [3.028, 4.123, 7.365], [3.686, 9.404, 7.154], [2.434, 6.733, 5.28], [9.748, 5.552, 5.455], [6.704, 1.364, 4.268], [0.177, 9.696, 7.647]], "N": [[4.329, 4.258, 1.547], [1.204, 7.874, 3.887], [3.674, 8.396, 9.051], [6.123, 6.24, 4.145], [2.969, 2.754, 3.56], [6.119, 3.292, 3.553], [0.183, 10.689, 9.686], [0.533, 6.231, 1.804], [0.854, 8.214, 9.258], [0.709, 9.017, 1.313], [3.397, 4.843, 5.402], [8.601, 4.095, 4.853], [8.947, 9.058, 8.309], [7.201, 8.045, 6.289], [2.251, 0.762, 0.755]], "O": [[10.356, 0.939, 2.003], [0.782, 5.154, 9.426], [1.805, 8.787, 6.359], [2.334, 10.57, 8.294], [3.963, 5.134, 9.09], [9.524, 3.638, 1.834], [1.423, 3.342, 0.741], [8.713, 1.502, 3.767], [4.204, 7.768, 5.94], [6.076, 5.738, 7.142], [0.304, 2.635, 4.279], [10.1, 9.577, 5.737], [7.328, 2.121, 0.088], [2.16, 2.51, 8.611], [0.906, 5.255, 4.745], [8.931, 9.37, 3.209], [2.868, 6.43, 0.337], [7.782, 1.45, 6.184], [9.922, 2.836, 9.63], [3.602, 6.587, 3.248], [8.96, 5.394, 10.245], [8.539, 10.347, 0.576], [5.441, 6.83, 0.989], [7.662, 0.724, 8.784], [2.073, 6.064, 7.215], [7.863, 3.633, 8.294], [8.762, 7.675, 0.998], [3.476, 9.072, 1.39], [6.833, 7.446, 9.302], [8.943, 6.873, 4.106], [6.826, 10.195, 5.055], [3.212, 0.491, 6.078], [4.911, 1.644, 1.17], [10.357, 3.897, 6.774], [1.71, 10.684, 3.797], [9.153, 6.227, 7.373], [2.077, 2.783, 6.175], [6.927, 0.54, 2.381], [5.653, 9.755, 7.851], [7.354, 5.068, 1.973], [5.901, 8.735, 2.92], [4.75, 3.11, 7.453], [5.829, 9.924, 10.655], [4.668, 0.538, 3.719], [0.211, 1.041, 6.96], [6.134, 4.679, 10.395]]}}, "run_times": ["melt and quench on the learned potential PET-MAD-S 1.6 (with VASP's single points, to correct its pressure), 6 runs (99 to 101 atoms): 4,730 to 13,164 s each on 4 vCPUs (AMD EPYC, Intel Xeon).", "r²SCAN+rVV10 relaxation in VASP, 6 runs (99 to 101 atoms): 284 to 522 s each on 16 vCPUs (AMD EPYC, Intel Xeon).", "r²SCAN response to a field in VASP, 4 runs (99 to 101 atoms): 1,007 to 1,410 s each on 16 vCPUs (AMD EPYC, Intel Xeon).", "r²SCAN+rVV10 force constants in VASP, 4 runs (99 to 101 atoms): 442 to 802 s each on 16 vCPUs (AMD EPYC, Intel Xeon).", "r²SCAN+rVV10 elastic constants in VASP, 6 runs (99 to 101 atoms): 790 to 1,364 s each on 16 vCPUs (AMD EPYC, Intel Xeon).", "HSE06 levels in VASP, 4 runs (99 to 101 atoms): 143 to 249 s each on 16 vCPUs (AMD EPYC, Intel Xeon).", "r²SCAN optical spectrum in VASP, 4 runs (99 to 101 atoms): 590 to 1,070 s each on 16 vCPUs (AMD EPYC, Intel Xeon)."]}